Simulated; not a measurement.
{"formula": "Mn5B6", "space_group": "Cmmm", "property": "phonon spectrum", "method": {"name": "harmonic phonons by finite displacements in r²SCAN", "program": "The DFT code for the forces and phonopy 4.13 for the interpolation, with our own scripts for the force constants and sums", "known_error": "In our tests on crystals that r²SCAN makes magnetic metals, the highest optical frequency at Γ, without any longitudinal shift, was typically 4% from the measured one and at worst 19% (12 crystals), but it gave a stable ferromagnet (hcp Co) a large imaginary mode in two programs."}, "notes": ["The force constants are from frozen waves at 21 distinct wavevectors, on a superlattice that is at least 11 Å across.", "The electrons are smeared by 0.15 eV, which weakens any anomaly that comes from the Fermi surface.", "The sums over the modes are given whether or not the crystal survives to each temperature, and leave out anharmonicity, thermal expansion, the electrons' part and the spins' part.", "The k-points can move a metal's low modes far: in our tests a denser mesh raised one by half in one metal, and made a large imaginary one real in another.", "An instability that the Fermi surface causes between the calculated wavevectors could be missed, as could a weak one to a uniform strain.", "The Debye temperature is that of a Debye spectrum with the same mean frequency, and can lie far from the usual one, which rests on the sound waves.", "The dispersion's lines are in the reciprocal axes of the conventional cell, and run from Γ up to the wave that doubles the primitive cell.", "Wavevectors q are in the reciprocal axes of the conventional cell. After ≡ comes the shortest equivalent one.", "The remaining notes are on the crystal's structure and ground state.", "r²SCAN can give a metal moments that are too large, or that the real one lacks, and can choose the wrong order."], "values": {"has_imaginary_modes": false, "highest_frequency_cm-1": 899, "optical_frequencies_at_gamma_cm-1": [154, 163, 164, 173, 228, 236, 243, 250, 251, 254, 325, 331, 456, 460, 480, 481, 497, 499, 501, 525, 530, 539, 547, 557, 650, 702, 749, 808, 822, 885], "frequencies_at_zone_boundary_cm-1": {"q = (1, 0, 0) ≡ (0, 1, 0)": [83, 89, 91, 91, 136, 144, 212, 214, 217, 221, 254, 260, 272, 318, 339, 460, 469, 475, 488, 499, 499, 499, 525, 532, 541, 545, 557, 651, 704, 751, 811, 822, 887], "q = (1/2, 1/2, 0)": [213, 216, 246, 250, 251, 252, 256, 261, 264, 266, 288, 290, 300, 314, 317, 474, 504, 505, 514, 519, 521, 522, 540, 540, 548, 550, 729, 736, 737, 748, 762, 820, 898], "q = (0, 0, 1/2)": [213, 224, 232, 234, 235, 241, 251, 254, 265, 268, 269, 274, 276, 291, 306, 429, 449, 466, 475, 491, 508, 532, 541, 565, 567, 583, 602, 626, 686, 769, 810, 814, 862], "q = (1, 0, 1/2) ≡ (0, 1, 1/2)": [213, 225, 231, 232, 234, 245, 249, 256, 262, 265, 268, 268, 288, 301, 307, 430, 447, 466, 475, 481, 519, 537, 540, 556, 569, 582, 603, 626, 687, 769, 809, 814, 861], "q = (1/2, 1/2, 1/2)": [225, 237, 239, 250, 253, 255, 270, 279, 280, 283, 284, 292, 293, 298, 302, 465, 508, 509, 510, 512, 541, 548, 561, 574, 590, 590, 704, 736, 736, 741, 742, 802, 890]}, "dispersion_cm-1": {"(ζ, 0, 0)": {"ζ = 0": [0, 0, 0, 154, 163, 164, 173, 228, 236, 243, 250, 251, 254, 325, 331, 456, 460, 480, 481, 497, 499, 501, 525, 530, 539, 547, 557, 650, 702, 749, 808, 822, 885], "ζ = 1/2": [213, 216, 248, 249, 249, 253, 258, 259, 264, 268, 286, 292, 300, 313, 317, 474, 504, 505, 514, 519, 521, 522, 539, 540, 548, 550, 729, 735, 737, 748, 762, 820, 898], "ζ = 1": [83, 89, 91, 91, 136, 144, 212, 214, 217, 221, 254, 260, 272, 318, 339, 460, 469, 475, 488, 499, 499, 499, 525, 532, 541, 545, 557, 651, 704, 751, 811, 822, 887]}, "(0, ζ, 0)": {"ζ = 0": [0, 0, 0, 154, 163, 164, 173, 228, 236, 243, 250, 251, 254, 325, 331, 456, 460, 480, 481, 497, 499, 501, 525, 530, 539, 547, 557, 650, 702, 749, 808, 822, 885], "ζ = 1/2": [44, 46, 72, 125, 132, 189, 197, 198, 232, 232, 254, 257, 265, 321, 336, 460, 462, 477, 486, 498, 499, 500, 525, 532, 540, 546, 558, 651, 703, 750, 810, 822, 886], "ζ = 1": [83, 89, 91, 91, 136, 144, 212, 214, 217, 221, 254, 260, 272, 318, 339, 460, 469, 475, 488, 499, 499, 499, 525, 532, 541, 545, 557, 651, 704, 751, 811, 822, 887]}, "(0, 0, ζ)": {"ζ = 0": [0, 0, 0, 154, 163, 164, 173, 228, 236, 243, 250, 251, 254, 325, 331, 456, 460, 480, 481, 497, 499, 501, 525, 530, 539, 547, 557, 650, 702, 749, 808, 822, 885], "ζ = 1/4": [143, 147, 185, 190, 199, 203, 209, 242, 251, 253, 263, 263, 283, 311, 314, 448, 452, 474, 479, 500, 503, 522, 543, 551, 559, 563, 572, 642, 696, 763, 815, 820, 874], "ζ = 1/2": [213, 224, 232, 234, 235, 241, 251, 254, 265, 268, 269, 274, 276, 291, 306, 429, 449, 466, 475, 491, 508, 532, 541, 565, 567, 583, 602, 626, 686, 769, 810, 814, 862]}}, "density_of_states": {"bin_width_cm-1": 50, "percent_of_modes": [0, 0, 1, 4, 14, 20, 6, 0, 0, 8, 16, 9, 2, 3, 3, 4, 5, 3]}, "mean_frequency_cm-1": 447, "mean_frequency_by_element_cm-1": {"Mn": 264, "B": 599}, "debye_temperature_of_the_mean_frequency_K": 857, "widest_gap_cm-1": 90, "branch_groups": [{"branches": 15, "range_cm-1": [0, 339], "kinetic_energy_percent": {"Mn": 95}}, {"branches": 17, "range_cm-1": [429, 829], "kinetic_energy_percent": {"B": 96}}, {"branches": 1, "range_cm-1": [861, 899], "kinetic_energy_percent": {"B": 99}}], "zero_point_energy_meV_per_atom": 83.1, "vibrational_free_energy_meV_per_atom": {"50 K": 83, "100 K": 83, "200 K": 78, "298 K": 67, "600 K": 2, "1000 K": -139}, "vibrational_entropy_J_per_K_mol_atoms": {"50 K": 0.2, "100 K": 1.8, "200 K": 7.6, "298 K": 13.4, "600 K": 27.5, "1000 K": 39.4}, "isochoric_heat_capacity_J_per_K_mol_atoms": {"50 K": 0.7, "100 K": 4.7, "200 K": 12.3, "298 K": 17.0, "600 K": 22.4, "1000 K": 23.9}, "isochoric_specific_heat_at_298_K_J_per_g_K": 0.552, "mean_on_site_force_constant_N_per_m": {"Mn": 243, "B": 242}, "rms_displacement_along_one_axis_at_298_K_Å": {"Mn": 0.052, "B": 0.061}, "rms_displacement_along_one_axis_at_0_K_Å": {"Mn": 0.035, "B": 0.053}, "rms_displacement_by_axis_at_298_K_Å": {"Mn": {"a": 0.052, "b": 0.05, "c": 0.053}, "B": {"a": 0.057, "b": 0.062, "c": 0.065}}}, "structure": {"cell": {"a": 2.944, "b": 20.538, "c": 2.99}, "sites": [["Mn", "2a", 0, 0, 0], ["Mn", "4i", 0, 0.3827, 0], ["Mn", "4j", 0, 0.1957, 0.5], ["B", "4i", 0, 0.2751, 0], ["B", "4j", 0, 0.0889, 0.5], ["B", "4j", 0, 0.4582, 0.5]], "relaxed_in": "r²SCAN", "starting_structure": "a calculated one, made by putting other elements into a structure from the Materials Project or the Crystallography Open Database and relaxing it with the learned potential PET-OMat"}, "ground_state": {"method": "r²SCAN", "program": "dft", "energy_above_hull_meV_per_atom": 17, "magnetic_order": "ferromagnetic"}, "notes_on_the_results": {"notes": ["The zone's boundary is listed only where a wave doubles the cell. The softest mode there has 84% of its kinetic energy on Mn and 16% on B, and moves the atoms mostly along c.", "The forces are those of its calculated ferromagnetic order at 0 K."]}, "run_times": {"this_property": ["r²SCAN single point, 191 runs (spin-polarised): from 26 s (11 atoms, 1,280 k-points) to 16 min (44 atoms, 320 k-points) on 16 vCPUs, summing to 19 h.", "phonopy, phonon spectrum and thermal properties from given force constants (11 atoms): 2 s on 4 vCPUs (AMD EPYC).", "phonopy, phonon density of states from given force constants (11 atoms): 2 s on 4 vCPUs (AMD EPYC).", "phonopy, phonon dispersion from given force constants (11 atoms): 2 s on 4 vCPUs (Intel Xeon).", "Together these used 297 vCPU-hours."]}}